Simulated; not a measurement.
{"formula": "Ra3PbS4", "space_group": "Pmmm", "property": "refractive index and optical absorption", "method": {"name": "r²SCAN+rVV10 by independent particles, moved to HSE06's gap, without excitons, local fields, phonons or spin–orbit coupling", "program": "dft", "known_error": "In our tests on 54 crystals with direct gaps over 1.2 eV, it missed the refractive index measured below the gap by 3% on average, while Abbe numbers were about a quarter too high, and absorption near the edge was often only half the measured."}, "notes": ["If p, d or f levels of Pb form a band edge, spin–orbit coupling mixes them, which can shrink the spread between polarisations.", "The onsets share the error of HSE06's gap. In our tests on 56 compounds of Tl, Pb or Bi, HSE06 without spin–orbit coupling missed the measured gap by 0.5 eV on average, and was usually too wide.", "Coordinates of k are in the reciprocal axes of the conventional cell.", "The remaining notes are on the crystal's structure and ground state.", "Nearly all the compounds of Ra from which the hull is built are copies of like elements' compounds, so a missing competing phase is likelier than usual.", "The gap in r²SCAN+rVV10 is typically 20 to 30% too narrow, by our tests.", "With spin–orbit coupling a gap in r²SCAN+rVV10 is usually too narrow, so it needn't be nearer the real one than the gap without."], "caution": "Some of these results are doubtful; see the notes after them.", "values": {"refractive_index_at_long_wavelengths": 2.38, "electronic_permittivity": 5.68, "refractive_index_at_589_nm": 2.59, "refractive_index_at_589_nm_by_polarisation": {"along a": 2.55, "along b": 2.73, "along c": 2.5}, "birefringence_at_long_wavelengths": 0.098, "birefringence_at_589_nm": 0.232, "abbe_number": null, "onset_of_direct_absorption_at_1_per_μm_eV": 2.76, "onset_above_band_gap_eV": 0.03, "onset_of_direct_absorption_at_10_per_μm_eV": 2.92, "direct_absorption_at_589_nm_per_μm": 0, "efficiency_of_an_ideal_solar_cell_0.5_μm_thick_by_direct_absorption_percent": 7.7}, "structure": {"cell": {"a": 4.543, "b": 6.443, "c": 9.108}, "sites": [["Ra", "1a", 0, 0, 0], ["Ra", "2t", 0.5, 0.5, 0.2568], ["Pb", "1c", 0, 0, 0.5], ["S", "1e", 0, 0.5, 0], ["S", "1g", 0, 0.5, 0.5], ["S", "2s", 0.5, 0, 0.2663]], "relaxed_in": "r²SCAN+rVV10", "starting_structure": "a guess, made by putting other elements into another crystal's structure, with its cell estimated from like compounds, by learned potentials and a fit to DFT's volumes"}, "ground_state": {"method": "r²SCAN+rVV10", "program": "dft", "energy_above_hull_meV_per_atom": 32, "magnetic_order": "none"}, "notes_on_the_results": {"notes": ["Every transition is moved up by 0.38 eV, which makes the least direct gap 2.73 eV, as in HSE06. That is also its band gap.", "The transition across r²SCAN+rVV10's least direct gap, at the zone-boundary point k = (0.5, 0.5, 0.5), is allowed: its Kane energy 2|p|²/m is 2.63 eV, as a mean over polarisations (0.00 along a, 7.9 along b and 0.00 along c).", "Some polarisation reaches 1 per μm at 2.73 eV, and at 3.29 eV all of them do, a spread of 0.56 eV. By axis, it is first reached at 3.29 eV along a, 2.73 eV along b and 3.03 eV along c.", "Up to 10 eV, the mean ε₂, smoothed by 0.1 eV, has peaks of 8.4 at 4.7 eV and 5.3 at 7.4 eV.", "The mean index rises by 0.2358 from 656 to 486 nm, for an Abbe number of 6.8, which doesn't count, since the crystal absorbs at or near those wavelengths.", "Sunlight (AM1.5G) offers 3.7 mA/cm² above the band gap of 2.73 eV, of which a film 500 nm thick on a mirror, with no reflection at its front, absorbs 3.5. With only the radiative loss of a perfect absorber with that gap, a film's efficiency would be 7.7%.", "Spin–orbit coupling, which is left out, narrows the least direct gap by 0.48 eV, and may move the onsets by as much. A solar cell's efficiency could be far from this one."]}, "run_times": {"this_property": ["HSE06 single point with band energies (8 atoms, 32 k-points, bands at 2 k-points): 15 s on 16 vCPUs (Intel Xeon).", "r²SCAN+rVV10 single point with independent-particle optics, 2 runs (8 atoms, 72 k-points): 87 s (1 k-point for the optics, 32 empty bands) and 9.1 min (62 empty bands, k·p interpolation between the k-points) on 4 vCPUs (Intel Xeon).", "Together these used 46 vCPU-minutes."]}}